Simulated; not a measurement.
{"formula": "YbYAgS3", "space_group": "C2/m", "property": "relaxed structure and formation energy", "method": {"name": "r²SCAN", "program": "dft", "known_error": "On compounds other than oxides and halides in our tests, it missed measured formation enthalpies by 0.06 eV per atom and volumes by 1.6% on average. Its competing phases and elements may have used any of our builds. Put on one zero, their energies agreed within 0.13 meV per atom in nine of ten, but about one magnetic run in fifty ended in another state."}, "notes": ["The values with spin–orbit coupling rest on a further run, with no atom moved. All the others leave it out.", "The hull is built from a list of measured and predicted phases of these elements, in the same method. Most of those were relaxed by a learned potential and then loosely by DFT, which in a few left the potential's cell as it was.", "In our tests the cohesive energies of 22 transition metals missed by 0.4 eV per atom on average, and a compound carries its elements' errors in proportion.", "A label such as S1 counts that element's sites, in the structure's order.", "Our list of phases has no other structure of this formula, so none was compared.", "r²SCAN binds trivalent Yb too weakly, by about 0.6 eV for each Yb atom beyond its usual error, and divalent YbCl₂ by 0.4, in our tests against measurement."], "caution": "Some of these results are doubtful; see the notes after them.", "structure": {"cell": {"a": 17.115, "b": 3.837, "c": 8.12, "beta": 103.88}, "sites": [["Ag", "4i", 0.0262, 0, 0.7152], ["Yb", "4i", 0.3672, 0, 0.928], ["Y", "4i", 0.3344, 0, 0.4082], ["S", "2a", 0, 0, 0], ["S", "2d", 0, 0.5, 0.5], ["S", "4i", 0.1705, 0, 0.3485], ["S", "4i", 0.1834, 0, 0.8406]], "relaxed_in": "r²SCAN", "before_relaxation": {"source": "a calculated one from the Open Quantum Materials Database", "space_group": "C2/m", "cell": {"a": 17.186, "b": 3.86, "c": 8.163, "beta": 104.02}, "sites": [["Ag", "4i", 0.0279, 0, 0.7177], ["Yb", "4i", 0.3693, 0, 0.9291], ["Y", "4i", 0.3343, 0, 0.4084], ["S", "2a", 0, 0, 0], ["S", "2d", 0, 0.5, 0.5], ["S", "4i", 0.1706, 0, 0.3508], ["S", "4i", 0.1844, 0, 0.8376]]}}, "values": {"formation_energy_eV_per_atom": -1.808, "energy_above_hull_meV_per_atom": 75, "cohesive_energy_eV_per_atom": 4.79, "band_gap_eV": 0.0, "states_at_fermi_level_per_eV_per_atom": null, "unenhanced_sommerfeld_coefficient_mJ_per_K2_per_mol_of_atoms": null, "density_g_per_cm3": 5.98, "volume_Å3_per_atom": 21.57, "magnetic_order": "none", "formation_energy_with_spin_orbit_eV_per_atom": -1.801, "band_gap_with_spin_orbit_eV": 0.0, "states_at_fermi_level_with_spin_orbit_per_eV_per_atom": null, "dimensions_of_bonding": 3, "is_polar": false, "nearest_neighbours_Å": {"Ag–S": 2.46, "Y–S": 2.73, "Yb–S": 2.91}, "neighbours": {"Ag": "5 S (4 at 2.46 to 2.64 and 1 at 3.28 Å), 1 Ag at 3.39 Å and 2 Y at 3.40 Å", "Yb": "7 S at 2.91 to 3.05 Å", "Y": "6 S (1 at 2.73, 3 at 2.75 and 2 at 2.77 Å) and 2 Ag at 3.40 Å [YS₆ octahedron, angles 85 to 97°]", "S1": "2 Ag at 2.46 Å (180° apart) and 4 Yb at 2.92 Å", "S2": "4 Ag at 2.56 Å and 2 Y at 2.75 Å", "S3": "3 Y (1 at 2.73 and 2 at 2.77 Å), 2 Yb at 2.91 Å and 1 Ag at 3.28 Å", "S4": "1 Ag at 2.64 Å, 2 Y at 2.75 Å and 3 Yb (2 at 2.96 and 1 at 3.05 Å)"}, "shortest_distances_of_other_pairs_Å": {"Ag–Yb": 3.59, "Yb–Yb": 3.84, "Y–Y": 3.84}, "lowest_mixture_of_other_formulas": [{"formula": "Yb8S11", "space_group": "Cmcm", "share_of_atoms": 0.396, "formation_energy_eV_per_atom": -2.197, "structure_is_by_analogy": true}, {"formula": "Y2S3", "space_group": "Ia-3", "share_of_atoms": 0.312, "formation_energy_eV_per_atom": -2.408, "structure_is_by_analogy": true}, {"formula": "YAgS2", "space_group": "Pnma", "share_of_atoms": 0.167, "formation_energy_eV_per_atom": -1.566, "structure_is_by_analogy": true}, {"formula": "Ag", "share_of_atoms": 0.125}], "energy_above_that_mixture_meV_per_atom": 75}, "notes_on_the_results": {"notes": ["DFT reaches this structure both by itself and after a learned potential has taken the relaxation's first steps. No distortion of lower symmetry was looked for, except any that an order of spins or orbitals brings, so the crystal may be unstable against one.", "Through its 5 S, Ag shares edges with 1 Ag, 4 Yb and 4 Y, and corners with 5 Ag (Ag–S–Ag 97 to 180°), 1 Yb and 1 Y. Through its 7 S, Yb shares faces with 2 Yb, edges with 4 Ag, 3 Yb and 4 Y, and corners with 1 Ag, 2 Yb and 4 Y. Through its 6 S, Y shares edges with 4 Ag, 4 Yb and 4 Y, and corners with 1 Ag, 4 Yb and 1 Y (Y–S–Y 180°).", "The formation energy is relative to fcc Ag, fcc Yb, hcp Y (ferromagnetic in r²SCAN, unlike the real metal; the moments lower that metal by about 40 meV per Y atom) and orthorhombic S₈.", "The Y₂S₃ in the mixture lies 9 meV per atom below a measured form, which is in space group P2_1/m (COD 4030479).", "No lower state came from starting with parallel spins.", "Any gap is under 0.05 eV, as the valence and conduction bands touch or nearly do. r²SCAN puts ytterbium's filled 4f states too high, which often closes a gap. In that functional the crystal's electrons nearly fill whole bands, so the real one may well be a semiconductor.", "No value is given for the states at the Fermi level or the Sommerfeld coefficient, since the states vary too steeply with energy there for an average to describe them."]}, "run_times": {"relaxation_and_ground_state": ["The learned potential PET-MAD, first guess at the structure, which DFT may not use (12 atoms): 17 s on 4 vCPUs (AMD EPYC).", "r²SCAN single point, 3 runs (12 atoms): from 18 s (36 k-points, spin-polarised) to 19 s (135 k-points, light settings) on 4 vCPUs (Intel Xeon), summing to 55 s.", "r²SCAN single point, 3 runs (12 atoms): from 9 s (135 k-points, spin-polarised, light settings) to 20 s (405 k-points) on 16 vCPUs (Intel Xeon), summing to 40 s.", "r²SCAN relaxation, 2 runs (12 atoms): 10 s (80 k-points, 4 steps) and 23 s (160 k-points, 6 steps) on 16 vCPUs (Intel Xeon).", "r²SCAN single point with band energies (12 atoms, 200 k-points, bands at 239 k-points): 17 s on 16 vCPUs (Intel Xeon).", "r²SCAN single point with density of states (12 atoms, 80 k-points, 640-point k-mesh for the density of states): 16 s on 16 vCPUs (Intel Xeon).", "r²SCAN+SOC single point with density of states (12 atoms, 80 k-points, 640-point k-mesh for the density of states): 78 s on 16 vCPUs (Intel Xeon).", "Together these used 54 vCPU-minutes."]}}